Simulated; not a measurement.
{"fragment": "AlH(CH3)", "formula": "AlCH4", "covered_by": "I*, 10 in the cell, or 7.3 a nm²", "face": "γ-TiAl(110)", "about": "Part of a network of reactions for the thermal atomic layer deposition of TiAl on itself. The slab was cut from the crystal at rev-vdW-DF2's lattice (a = 2.808, c = 4.064 Å), and is 8.4 Å thick, with its lowest 57% of atoms held and Al outermost. Its indices are those of the usual four-atom cell, whose a is √2 times that one. In rev-vdW-DF2 it had the lowest surface energy, by only 1 to 3%, of 8 endings of 5 low-index faces that aren't polar, each in its smallest cell, at chemical potentials midway between those of the film's equilibria with its two neighbouring solids. In rev-vdW-DF2's tests of this slab with Cl, CO and an adatom, a finer k-mesh than the energies' moved an energy of adsorption by up to 0.02 eV (1.3%), a wider cell (where the site was the same) by 0.02 eV (1.4%), and more held layers by 0.09 eV (6.0%), where the percentages are of those energies' mean size. The film is taken to be this form of the crystal, though it may grow in another, or be amorphous. The clean slab has no moment in rev-vdW-DF2, but r²SCAN+rVV10 has a magnetic state that is 5 meV an atom lower, which isn't used.", "method": "Plane-wave PAW DFT in our DFT code. rev-vdW-DF2 made the structures and vibrations, from starts that learned potentials proposed, and r²SCAN+rVV10, optB88-vdW and RPBE are single points on those structures. optB88-vdW is close kin to rev-vdW-DF2, so their agreement shows little. RPBE has no dispersion, so it binds large fragments too weakly, to the slab and to each other. A star marks what is adsorbed. Energies are electronic, with no zero-point energy unless they say so. PET-MAD ran with D3 dispersion. The slab is Al48Ti36, with its lowest 48 atoms held, in a cell of 1.37 nm² by 27.5 Å, with a dipole correction. Its k-mesh is 2×2 shifted for structures and 3×3 for energies, which are extrapolated from a Gaussian smearing of 0.2 eV. Each energy had a search for lower electronic states. rev-vdW-DF2's also tested for a magnet, and the other methods have spin only where it found one. In a bond or a structure the slab's atoms are marked (s) and the layer's (l), and z is from the slab's highest atom under the layer alone. Atoms count as bonded within 1.22 times the sum of their covalent radii plus 0.1 Å, and hollows of different stacking aren't told apart. Wavenumbers are with the slab held still, so by the reduced mass the stretch of a bond to one of its atoms is too low, by up to about half where that atom is much the lighter. The layer is held still too, so the stretch of a heavy atom's bond to one of its light atoms can be several times too low. The layer's copies are spectators, and whatever the equation names is added to them. Every structure has that same count, which stay whole on the slab but are arranged anew, and its energy is taken against the layer alone, as its own search arranged it, which needn't be the lowest way. What is added can squeeze the spectators into the rest of a small cell, which can cost more than on a wide face at this coverage. Only a metal atom that is added, bare or in a complex, may bond to spectators, and not if one of its ligands is their like. Any other bond to one counts as another species, and so as another step. Whether such a layer would form, or last at a process's temperature, isn't tested here.", "the_layer_alone_in_rev-vdW-DF2": {"copies_by_their_bonds": {"I to 1 Al": 4, "I to 2 Al": 4, "I to 1 Al and 2 Ti": 1, "I to 2 Al and 2 Ti": 1}, "it_rebuilds_the_face": "It moves atoms of the slab by up to about 1.8 Å."}, "known_errors": ["Against 9 binding energies of H, O and small molecules on Ru, Rh and Ir, derived from measurements, the mean absolute error was 0.33 eV (29% of the mean size) in rev-vdW-DF2, 0.49 (43%) in r²SCAN+rVV10, 0.33 (29%) in optB88-vdW and 0.29 (25%) in RPBE. In rev-vdW-DF2, all of them were too strong. RPBE's error is mostly that of NH₃ and two alkanes, which it binds too weakly or not at all. In rev-vdW-DF2, 7 differences between them of over 0.2 eV (0.61 on average) were 25% off, and 100% had the right sign. So rev-vdW-DF2 missed our pass mark (0.2 eV and 25%, with differences under 50% off and 85% right in sign). Trends between faces are barely tested. No measured case had a halogen, a precursor or a large ligand, or was on Mo or a compound.", "In all 26 whole reactions that were checked against tabulated enthalpies (of metal halides, carbonyls and RuO₄), all four methods put the way from the gaseous precursor to the film too far uphill, by a mean 1.6 to 1.9 eV a molecule (47% to 57% of the mean size). Their spread doesn't show this error, and how it's shared among the steps is unknown.", "That check is of clean faces. Among spectators only two values were checked, water's binding among O on Ru and CO's barrier to burning among O on Rh (with 0.44 of a layer, against the measured 0.5), and the mean absolute error was 0.18 eV (20% of the mean size) in rev-vdW-DF2, 0.33 (37%) in r²SCAN+rVV10, 0.18 (21%) in optB88-vdW and 0.27 (30%) in RPBE. These are too few for a pass.", "A lower arrangement may exist. A fragment that is no step's reactant has seldom had such a start.", "Of 161 random states and tops on covered faces, a search twice as long from another seed found one lower by over 0.1 eV for 29 (18%), by 1.12 eV at most, and only a higher one for 25. It found one for 1 of the 2 that had none.", "In 14 random cases with no spin in the narrower cells, VASP's r²SCAN+rVV10 gave the saddles' heights over their two ends within 0.008 eV of this program's on average (1.0% of their mean size), and 0.04 eV at worst."], "search": "The learned potential PET-MAD relaxed 124 starts, and then 96 changes to the lowest. Some were set aside, as it broke up (24 starts); one of the slab's atoms left its site (15 starts); a spectator rose out of contact with the slab (11 starts); two spectators came within bonding distance (1 start). Another learned potential relaxed the lowest again. DFT relaxed 5 of the proposed structures.", "reaction": "Al(solid) + CH4(g) → AlH(CH3)*", "its_energy_eV": {"covered": {"rev-vdW-DF2": -0.12, "r²SCAN+rVV10": -0.21, "optB88-vdW": -0.1, "RPBE": 0.62, "range": "0.83 eV, 316% of their mean size (0.11 eV without RPBE)", "signs": "differ, but only by RPBE's"}, "clean": {"rev-vdW-DF2": -0.3, "r²SCAN+rVV10": -0.37, "optB88-vdW": -0.4, "RPBE": 0.02}}, "rise_from_the_clean_face_eV": {"rev-vdW-DF2": 0.18, "r²SCAN+rVV10": 0.16, "optB88-vdW": 0.3, "RPBE": 0.6, "range": "0.44 eV, 142% of their mean size (0.14 eV without RPBE)", "signs": "agree"}, "in_rev-vdW-DF2": {"bonded": "H to 1 Al; Al to a spectator's I (×2)", "bonded_on_the_clean_face": "Al to 4 Al and 1 Ti; H to 1 Al", "bonds_to_the_slab_Å": {"H6–Al(s)": [1.75]}, "own_bonds_Å": {"Al1–C2": 1.95, "C2–H3": 1.1, "C2–H4": 1.1, "C2–H5": 1.1, "Al1–H6": 1.67}, "bader_charge_e": 0.66, "bader_charges_e": {"Al1": 2.16, "C2": -0.73, "H3": 0.02, "H4": 0.02, "H5": 0.01, "H6": -0.82}, "work_function_eV": {"the_layer_alone": 5.17, "with_it": 4.83}, "wavenumbers_cm-1": "105 107 132 170 219 260 534 636 652 671 767 1177 1394 1396 1787 2938 3017 3026", "to_the_nearest_spectators_Å": ["Al1–I(l) 2.61", "Al1–I(l) 2.61", "Al1–I(l) 3.83"], "structure_Å": "Al1 0.00 0.00 2.43; C2 -0.03 0.81 4.20; H3 0.71 1.62 4.27; H4 -1.02 1.23 4.42; H5 0.21 0.06 4.97; H6 -0.23 0.96 1.09; Al(s) -0.67 1.13 -0.59; I(l) -1.94 -1.68 1.96; I(l) 2.17 -1.38 1.98; I(l) 2.55 2.66 1.36"}, "notes": ["AlH(CH3)* is bound differently on the clean face (Al to 4 Al and 1 Ti; H to 1 Al), so the two faces' values are of unlike states."], "doubts": ["Some of these results are doubtful; see the notes after them."], "notes_on_the_results": {"doubts": ["AlH(CH3)*, with the layer, moves an atom of the slab by about 1.17 Å, so it doesn't simply lie on the face as that was cut.", "In rev-vdW-DF2 1 of 5 starts of AlH(CH3)* didn't stay as they were. The lowest of those moved an atom of the surface by 2.5 Å, 0.19 eV below the given state, which may be short-lived."]}, "run_times": ["a search for a fragment's layers with the learned potential PET-MAD (98 atoms): 3,513 s on 16 vCPUs (AMD EPYC).", "anneals by molecular dynamics, and relaxations with a learned potential, and not DFT (94 atoms): 126 s on one shared H100.", "relaxations with a learned potential, and not DFT, 2 runs (94 to 100 atoms): 2 s each on one shared H100.", "rev-vdW-DF2 relaxation of a slab in our DFT code, 10 runs (94 to 100 atoms): 167 to 429 s each on 16 vCPUs (AMD EPYC, Intel Xeon).", "rev-vdW-DF2 single point on a slab in our DFT code, with a search for lower electronic states, 4 runs (94 to 100 atoms): 28 to 562 s each on 16 vCPUs (AMD EPYC, Intel Xeon).", "a search for a fragment's poses with the learned potential PET-MAD (90 atoms): 249 s on 16 vCPUs (Intel Xeon).", "a search for a fragment's poses among spectators with the learned potential PET-MAD (100 atoms): 819 s on 16 vCPUs (AMD EPYC).", "r²SCAN+rVV10 single point on a slab in our DFT code, with a search for lower electronic states, 2 runs (94 to 100 atoms): 144 to 350 s each on 16 vCPUs (AMD EPYC, Intel Xeon).", "optB88-vdW single point on a slab in our DFT code, with a search for lower electronic states, 2 runs (94 to 100 atoms): 112 to 149 s each on 16 vCPUs (Intel Xeon).", "RPBE single point on a slab in our DFT code, with a search for lower electronic states, 2 runs (94 to 100 atoms): 50 to 126 s each on 16 vCPUs (AMD EPYC, Intel Xeon).", "rev-vdW-DF2 force constants of an adsorbate by finite differences in our DFT code (100 atoms): 968 s on 16 vCPUs (Intel Xeon)."]}